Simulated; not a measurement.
{"formula": "Ti2IrPdCu2Al2", "space_group": "P-4m2", "property": "Mössbauer parameters", "of": {"nucleus": "193Ir"}, "method": {"name": "r²SCAN", "program": "dft", "known_error": "These runs use's own PAW data, which differ from the ground state's."}, "notes": ["Spin–orbit coupling is left out, which can move the gradients at and beside Ir. In our tests it moved some heavy elements' by next to nothing, and Bi's in Bi₂Se₃ by over half."], "structure": {"cell": {"a": 4.3, "c": 6.088}, "sites": [["Ti", "2g", 0, 0.5, 0.2435], ["Ir", "1a", 0, 0, 0], ["Pd", "1c", 0.5, 0.5, 0.5], ["Cu", "1b", 0.5, 0.5, 0], ["Cu", "1d", 0, 0, 0.5], ["Al", "2g", 0, 0.5, 0.7501]], "relaxed_in": "r²SCAN", "starting_structure": "a calculated one from the Open Quantum Materials Database"}, "values": {"sites": {"Ir": {"isomer_shift_mm_per_s": 1.45, "quadrupole_splitting_mm_per_s": 0.34, "Vzz_1e21_V_per_m2": 2.22, "asymmetry": 0, "Vzz_axis": "along c"}}}, "ground_state": {"method": "r²SCAN", "program": "dft", "energy_above_hull_meV_per_atom": 25, "magnetic_order": "none"}, "notes_on_the_results": {"notes": ["The parameters are for atoms at rest. Velocities are for the γ ray of 73 keV. The splitting has the sign of eQVzz, for the ground level's tabulated quadrupole moment Q of +751 mb (Stone, IAEA, INDC(NDS)-0833, 2021).", "By Löwdin's projections in the DFT code, Ir's d orbitals hold 8.08 electrons, and dxy + dx²−y² − (dxz + dyz)/2 − dz² is −0.02, with z along the axis of Vzz. These counts move charge from anions to cations, so they compare only between sites with like neighbours, and to about 0.03 electron. A positive imbalance makes Vzz more positive, but uneven p orbitals, which aren't counted, often outweigh it.", "The isomer shift is against Ir metal, from the density at the nucleus by a straight line that is fitted to the measured shifts of 7 sites. So few sites make the known error itself unsure, and five of them are complex ions, which we calculated in salts of our own choice."]}, "run_times": {"this_property": ["r²SCAN single point with electric field gradients (8 atoms, 3,528 k-points): 2.4 min on 4 vCPUs (Intel Xeon).", "r²SCAN single point with electric field gradients on a coarser k-mesh as a check (8 atoms, 1,694 k-points): 77 s on 4 vCPUs (Intel Xeon).", "r²SCAN single point (8 atoms, 768 k-points): 34 s on 4 vCPUs (AMD EPYC).", "Together these used 17 vCPU-minutes."]}}